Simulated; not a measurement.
{"formula": "SrTe", "space_group": "Fm-3m", "property": "point defect", "of": {"defect": "Te vacancy"}, "method": {"name": "HSE06 supercell at one k-point, with the atoms held where r²SCAN+rVV10 left them after a search in PBEsol, and corrected for its size", "program": "VASP 6.6.1, with our DFT code for the band gap and the permittivities, and pydefect 0.10.1 for the correction", "known_error": "Seven anion vacancies' levels were 0.5 eV from measured ones on average."}, "notes": ["Charges from +2 to 0 were calculated, in a supercell of 54 atoms whose images lie 14.1 Å apart. There, at one mean-value k-point, away from Γ, VASP relaxed seven defect structures with PBEsol, and then, with r²SCAN+rVV10, the best at each charge that the defect held. A relaxation stops, often at its first step in the second functional, once it is predicted to gain under 4 meV more in the first or 8 meV in the second, and that gain is counted. One that runs out of steps may have up to 50 meV left. The size correction (after Kumagai and Oba) uses a static permittivity of 10.2.", "The remaining notes are on the crystal's structure and ground state.", "The gap in r²SCAN+rVV10 is typically 20 to 30% too narrow, by our tests.", "With spin–orbit coupling a gap in r²SCAN+rVV10 is usually too narrow, so it needn't be nearer the real one than the gap without."], "caution": "Some of these results are doubtful; see the notes after them.", "values": {"host_band_gap_eV": 2.45, "stable_charges": [2, 1, 0], "further_charges_may_be_stable": true, "transition_levels": [{"charges": "+2/+1", "above_valence_band_eV": 1.16, "below_conduction_band_eV": 1.29}, {"charges": "+1/0", "above_valence_band_eV": 2.06, "below_conduction_band_eV": 0.38}]}, "structure": {"cell": {"a": 6.666}, "sites": [["Sr", "4a", 0, 0, 0], ["Te", "4b", 0.5, 0.5, 0.5]], "relaxed_in": "r²SCAN+rVV10", "starting_structure": "a calculated one from the Materials Project"}, "ground_state": {"method": "r²SCAN+rVV10", "program": "our DFT code", "energy_above_hull_meV_per_atom": 0, "magnetic_order": "none"}, "notes_on_the_results": {"notes": ["VASP then ran HSE06 on three of the defect's structures and on the perfect cell, with the atoms held. Those are the states that were stable in r²SCAN or might become so, and the hybrid hasn't tested any other charge. The valence-band top is the perfect cell's highest level, moved by r²SCAN's step from its k-point to the true top, and the gap of 2.4 eV is HSE06's by our DFT code. These values leave out spin–orbit coupling, which narrows the ground state's gap by 0.27 eV.", "As the Fermi level rises through the gap, the defect's charge goes from +2 to +1, then 0. (+2/+1) lies 1.16 eV above the valence-band top and 1.29 eV below the conduction-band bottom. (+1/0) lies 2.06 eV above the valence-band top and 0.38 eV below the conduction-band bottom. No negative state was found to be stable in the gap.", "Counting from the valence-band top, the study from r²SCAN+rVV10's energies, in the same gap, has (+2/+1) at 1.01 eV; (+1/0) at 2.05 eV.", "At a charge of +2, its 6 nearest Sr (at first 3.33 Å away) move about 0.25 Å outwards. At a charge of +1, with one unpaired electron and 70% of the atoms' spin on six Sr and two Te, its 6 nearest Sr (at first 3.33 Å away) move about 0.05 Å outwards. At a charge of 0, its 6 nearest Sr (at first 3.33 Å away) move about 0.05 Å inwards.", "No run was made at a negative charge, since the search stops where PBEsol shows no level of the defect's own for more electrons, so such a state isn't ruled out.", "HSE06 often makes so wide a gap too narrow, by a few tenths of an eV or, in the widest, by over 2 eV, so levels may lie further from one edge or both than is given, and one just inside the true gap may be missed."]}, "run_times": {"this_property": ["Our DFT code, r²SCAN single point, 2 runs (2 atoms): 5 s (8×8×8 k-mesh) and 6 s (5×5×5 k-mesh) on 4 vCPUs (AMD EPYC).", "Our DFT code, r²SCAN single point with band energies, 4 runs (2 atoms): from 4 s (5×5×5 k-mesh, bands at 6 k-points) to 6 s (5×5×5 k-mesh, bands at 12 k-points) on 4 vCPUs (AMD EPYC), summing to 21 s.", "Our DFT code, HSE06 single point with band energies (2 atoms, 5×5×5 k-mesh, bands at 1 k-point): 5 s on 16 vCPUs (AMD EPYC).", "Our DFT code, r²SCAN DFPT Γ-point phonons, permittivity and Born charges with their ground state (2 atoms, 6×6×6 k-mesh, further k-points of its own for the field's response): 11 s on 4 vCPUs (AMD EPYC).", "pydefect, finite-size charge corrections, 8 runs: 2 to 3 s each on 4 vCPUs, summing to 18 s.", "Its runs, timed or not, include those on the perfect crystal, and the semilocal search for the defect's structures."]}}